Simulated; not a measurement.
{"material": "amorphous Sr₀.₇Zr₀.₃O₁.₃ on monolayer WS₂", "family": "amorphous insulators on monolayer channels", "design": {"channel": "WS2", "host": "Sr", "guest": "Zr", "share": 0.3, "nitrogen": 0}, "what": "one periodic stack of amorphous Sr₀.₇Zr₀.₃O₁.₃ and monolayer WS₂, with two interfaces", "formula": "Sr33W12Zr14H8O65S24", "method": "A stack is periodic, with one perfect trigonal prismatic sheet of 12 formula units between the two faces of a film of the insulator. The film was melted and quenched alone by the learned potential PET-MAD, with every mass set to 25 u, and four hydrogens on each face, which extra anions balance (two H₂O in an oxide). Restraints kept it within 21 Å, the anions apart, and each hydrogen on an anion near its face. That potential, with D3's dispersion, laid the sheet on the film and set the stack's height. Then r²SCAN+rVV10 relaxed its atoms for up to about eight steps at Γ, and r²SCAN at one other k-point lined up the sheet and the film's middle by the potentials at their atoms. The insulator's edges are medians over 6 cells of the glass alone, which PET-MAD quenched and r²SCAN relaxed. They are from PBE0 with 1/ε∞ of exact exchange, in one snapshot of PET-MAD's zero-point and 300 K vibrations. The sheet is cut from the 2H crystal, as r²SCAN+rVV10 relaxes that. Its edges are the free sheet's in HSE06, each moved as spin–orbit coupling moves r²SCAN's. The code is our DFT code, but for the crystal, the spin–orbit shifts and the glass's ε∞, which are VASP's.", "check_against_measurements": {"summary": "This method failed its check, against 20 barriers for holes by photoemission on MoS₂ and WS₂ of one or more layers. A change of insulator was 1.31 eV off (root mean square), where 0.5 was allowed and predicting no change gives 1.28. The values were 1.0 eV off, and the worst, one each of TiO₂ and ZnO, 2.5 eV. Three changes of channel on silica were 0.95 eV off, against 0.57. Six conduction edges by internal photoemission were from 0.4 eV too low to 1.4 eV too high. These figures are from before hydrogen was tethered to the anions in the melt. The channel's gap, which the barrier for electrons subtracts, is unchecked, as are the density, the permittivity and the bonds.", "properties": {}}, "caveats": ["The barriers rest on the dipoles of the film's faces, which the potential and the assumed amount of hydrogen set, and the standard errors leave that out. The potential feels no long-range field, and nothing keeps a film unpolarised. So a stack's barriers are for the film's middle, between faces whose own can differ by 2 eV. An insulator that is grown on a sheet may meet it quite differently, and its screening of the sheet's gap isn't included.", "A stack has a gap if r²SCAN gives it over 0.3 eV at its one k-point. The others are averaged in, and the mean is unsound if they are the majority.", "By our own rule, a cell is partly crystallised if its cations' strongest Bragg peak is over half a perfect crystal's. Glassy ones have 0.15 to 0.4 of it, and some lie between.", "The hybrid's gaps of these glasses can miss those of real films by about 2 eV either way. Silica's is 9.9 eV against a measured 8.9 (Afanas'ev and Stesmans, 2000).", "The quick quench leaves defects in some films, such as molecules of water, or silicon with under four anions."], "this_stack": {"electron_barrier_ev": 3.974, "hole_barrier_ev": -0.979, "r2scan_gap_at_one_k_point_ev": 0.101}, "mean_of_all_stacks": {"electron_barrier_ev": 3.346, "hole_barrier_ev": -0.35, "percent_with_a_gap": 86.667}, "partly_crystallised": false, "strongest_bragg_peak_of_the_cations": 0.294, "closest_pair_across_without_hydrogen": {"atoms": "S–O", "angstrom": 2.94}, "hydrogens_on_no_anion": 0, "oxygens_with_two_or_more_hydrogens": 0, "quench_ps": 15.0, "structure_from_learned_potential": {"lattice_angstrom": [[10.97, 0.0, 0.0], [-5.485, 9.5, 0.0], [0.0, 0.0, 26.237]], "sites_fractional": [["W", 0.1617, 0.6847, 0.055], ["S", 0.8289, 0.3495, 0.9974], ["S", 0.8291, 0.3531, 0.1154], ["W", 0.328, 0.018, 0.055], ["S", 0.9954, 0.6854, 0.9951], ["S", 0.9943, 0.6839, 0.1136], ["W", 0.1626, 0.1859, 0.0554], ["S", 0.8283, 0.8537, 0.9969], ["S", 0.8285, 0.8491, 0.1159], ["W", 0.3284, 0.5192, 0.055], ["S", 0.994, 0.1841, 0.9967], ["S", 0.9977, 0.1866, 0.1161], ["W", 0.4946, 0.851, 0.0567], ["S", 0.1607, 0.5175, 0.9955], ["S", 0.1627, 0.5197, 0.1151], ["W", 0.4944, 0.3521, 0.0538], ["S", 0.1613, 0.0185, 0.9955], ["S", 0.1617, 0.0185, 0.1147], ["W", 0.662, 0.6857, 0.0553], ["S", 0.327, 0.3523, 0.995], ["S", 0.33, 0.3537, 0.1138], ["W", 0.8296, 0.0179, 0.0574], ["S", 0.4958, 0.6867, 0.996], ["S", 0.495, 0.6836, 0.1154], ["W", 0.6621, 0.185, 0.0563], ["S", 0.3299, 0.8519, 0.9958], ["S", 0.3267, 0.8518, 0.1151], ["W", 0.8288, 0.5181, 0.0547], ["S", 0.4961, 0.1841, 0.9954], ["S", 0.4946, 0.1874, 0.1135], ["W", 0.9946, 0.8513, 0.0554], ["S", 0.6625, 0.5198, 0.9946], ["S", 0.6613, 0.5169, 0.1129], ["W", 0.9963, 0.352, 0.0563], ["S", 0.6631, 0.0176, 0.9987], ["S", 0.6614, 0.0186, 0.1164], ["O", 0.2921, 0.6395, 0.7498], ["O", 0.1882, 0.2355, 0.7676], ["Sr", 0.4481, 0.6758, 0.5041], ["Zr", 0.6769, 0.2942, 0.7647], ["Sr", 0.1961, 0.4116, 0.3282], ["O", 0.6248, 0.4379, 0.7754], ["O", 0.7141, 0.7937, 0.5025], ["Sr", 0.4046, 0.4978, 0.7822], ["Sr", 0.563, 0.6262, 0.3843], ["O", 0.9322, 0.7346, 0.5016], ["Sr", 0.0163, 0.2295, 0.5952], ["O", 0.8943, 0.6452, 0.6745], ["O", 0.7185, 0.0188, 0.79], ["Zr", 0.0606, 0.8348, 0.6504], ["Zr", 0.7956, 0.1893, 0.8485], ["Sr", 0.578, 0.9648, 0.3488], ["O", 0.9034, 0.1166, 0.5125], ["O", 0.699, 0.8214, 0.3242], ["O", 0.8967, 0.395, 0.884], ["O", 0.1719, 0.0935, 0.44], ["Sr", 0.029, 0.5904, 0.5295], ["O", 0.2339, 0.8685, 0.393], ["O", 0.5421, 0.5307, 0.4698], ["Sr", 0.7812, 0.3655, 0.3933], ["Sr", 0.5178, 0.3476, 0.3002], ["Zr", 0.7701, 0.8895, 0.8329], ["Sr", 0.9558, 0.7217, 0.4093], ["O", 0.4375, 0.1941, 0.3879], ["Zr", 0.3725, 0.6573, 0.6766], ["O", 0.5556, 0.339, 0.5465], ["Sr", 0.01, 0.5002, 0.6664], ["O", 0.1274, 0.7179, 0.6127], ["O", 0.2638, 0.0106, 0.6347], ["Sr", 0.7139, 0.2346, 0.5278], ["O", 0.6278, 0.6943, 0.819], ["Zr", 0.3848, 0.177, 0.5868], ["O", 0.0601, 0.7905, 0.2292], ["O", 0.33, 0.0405, 0.527], ["O", 0.5515, 0.943, 0.2546], ["O", 0.4569, 0.306, 0.6515], ["O", 0.215, 0.4237, 0.8485], ["O", 0.6168, 0.5631, 0.2296], ["Sr", 0.3176, 0.1441, 0.7142], ["Sr", 0.5031, 0.7005, 0.2621], ["Sr", 0.0503, 0.2198, 0.434], ["Sr", 0.3734, 0.0669, 0.8794], ["O", 0.3778, 0.2976, 0.8709], ["O", 0.7596, 0.3043, 0.6942], ["O", 0.9004, 0.9038, 0.7769], ["O", 0.514, 0.6097, 0.6968], ["Sr", 0.9319, 0.1242, 0.7379], ["O", 0.9029, 0.9904, 0.2541], ["O", 0.5191, 0.1154, 0.7358], ["O", 0.1257, 0.9002, 0.727], ["Sr", 0.8249, 0.7088, 0.2794], ["O", 0.6792, 0.6115, 0.5835], ["O", 0.3072, 0.0313, 0.2968], ["Sr", 0.401, 0.2833, 0.4698], ["Sr", 0.134, 0.048, 0.2438], ["Sr", 0.0665, 0.9784, 0.5228], ["Zr", 0.7289, 0.9726, 0.4712], ["O", 0.1264, 0.1624, 0.3392], ["O", 0.8022, 0.0746, 0.6563], ["O", 0.5793, 0.948, 0.5249], ["O", 0.6868, 0.1249, 0.437], ["O", 0.6619, 0.9733, 0.8837], ["Sr", 0.4236, 0.978, 0.4574], ["Sr", 0.7047, 0.4293, 0.6269], ["Sr", 0.3701, 0.8768, 0.5841], ["O", 0.2474, 0.2432, 0.5616], ["O", 0.9704, 0.9277, 0.6139], ["Zr", 0.7183, 0.5925, 0.5108], ["Sr", 0.4403, 0.0563, 0.2211], ["Zr", 0.2517, 0.6599, 0.4079], ["Zr", 0.2328, 0.0547, 0.3698], ["O", 0.4819, 0.883, 0.6805], ["O", 0.0484, 0.564, 0.3828], ["O", 0.8655, 0.8102, 0.8838], ["O", 0.4972, 0.8051, 0.4228], ["O", 0.2458, 0.8462, 0.8258], ["O", 0.2478, 0.4751, 0.4192], ["Sr", 0.7159, 0.8493, 0.5959], ["O", 0.7421, 0.5446, 0.3521], ["O", 0.9091, 0.384, 0.5861], ["O", 0.5634, 0.1308, 0.6075], ["O", 0.938, 0.6541, 0.8061], ["O", 0.7929, 0.4611, 0.4781], ["Zr", 0.0748, 0.859, 0.8008], ["Sr", 0.4513, 0.8871, 0.7764], ["O", 0.3251, 0.6873, 0.3314], ["Zr", 0.8987, 0.0021, 0.3331], ["O", 0.857, 0.9833, 0.4114], ["Zr", 0.1593, 0.2235, 0.8415], ["Sr", 0.1743, 0.7732, 0.3061], ["O", 0.9458, 0.1273, 0.8526], ["O", 0.2095, 0.4636, 0.6524], ["Sr", 0.7475, 0.67, 0.734], ["O", 0.2504, 0.7112, 0.4837], ["O", 0.3644, 0.2392, 0.2204], ["O", 0.6661, 0.2663, 0.2422], ["O", 0.0163, 0.8824, 0.3363], ["O", 0.8441, 0.1547, 0.3268], ["O", 0.6156, 0.1973, 0.8376], ["O", 0.874, 0.3142, 0.7873], ["O", 0.4397, 0.6976, 0.5994], ["Zr", 0.6313, 0.0918, 0.6697], ["Sr", 0.7845, 0.1182, 0.2368], ["Sr", 0.7395, 0.5518, 0.8606], ["O", 0.1528, 0.0293, 0.8503], ["Sr", 0.1039, 0.5568, 0.8208], ["O", 0.4235, 0.4897, 0.3138], ["Sr", 0.4217, 0.4691, 0.605], ["H", 0.6914, 0.3459, 0.2203], ["H", 0.4008, 0.3233, 0.2004], ["H", 0.6327, 0.554, 0.1942], ["H", 0.0433, 0.7503, 0.1956], ["H", 0.9504, 0.8753, 0.9013], ["H", 0.3898, 0.3678, 0.8956], ["H", 0.6565, 0.9585, 0.92], ["H", 0.9176, 0.4028, 0.9199]]}, "structure_after_r2scan": {"lattice_angstrom": [[10.97, 0.0, 0.0], [-5.485, 9.5, 0.0], [0.0, 0.0, 26.237]], "sites_fractional": [["W", 0.1525, 0.7502, 0.051], ["S", 0.8195, 0.418, 0.9917], ["S", 0.8206, 0.4204, 0.1115], ["W", 0.3209, 0.0864, 0.0516], ["S", 0.9882, 0.7525, 0.991], ["S", 0.9855, 0.7511, 0.11], ["W", 0.1544, 0.2516, 0.0522], ["S", 0.821, 0.9209, 0.9916], ["S", 0.8201, 0.917, 0.1115], ["W", 0.3203, 0.5846, 0.0513], ["S", 0.9873, 0.2506, 0.9928], ["S", 0.9873, 0.2525, 0.112], ["W", 0.488, 0.9182, 0.0517], ["S", 0.1532, 0.5838, 0.9913], ["S", 0.1536, 0.585, 0.1112], ["W", 0.4862, 0.4171, 0.051], ["S", 0.1544, 0.0864, 0.9916], ["S", 0.1534, 0.0839, 0.1116], ["W", 0.654, 0.7533, 0.0506], ["S", 0.3193, 0.4174, 0.9916], ["S", 0.3216, 0.4188, 0.1115], ["W", 0.8205, 0.0846, 0.0523], ["S", 0.486, 0.7515, 0.9913], ["S", 0.4876, 0.7511, 0.1112], ["W", 0.6541, 0.253, 0.0519], ["S", 0.3212, 0.9187, 0.9919], ["S", 0.3193, 0.9172, 0.1106], ["W", 0.8206, 0.5852, 0.0504], ["S", 0.4881, 0.2511, 0.9914], ["S", 0.4878, 0.2525, 0.1114], ["W", 0.9868, 0.9189, 0.051], ["S", 0.6526, 0.5847, 0.9907], ["S", 0.6542, 0.586, 0.1092], ["W", 0.9866, 0.4187, 0.0516], ["S", 0.655, 0.0871, 0.9926], ["S", 0.6535, 0.0855, 0.112], ["O", 0.2895, 0.614, 0.7504], ["O", 0.1862, 0.2071, 0.7717], ["Sr", 0.449, 0.6523, 0.5048], ["Zr", 0.6837, 0.2801, 0.7657], ["Sr", 0.1995, 0.3917, 0.3298], ["O", 0.629, 0.4233, 0.7756], ["O", 0.7178, 0.7699, 0.5023], ["Sr", 0.4003, 0.4721, 0.7817], ["Sr", 0.5653, 0.6056, 0.3851], ["O", 0.9342, 0.7121, 0.5007], ["Sr", 0.0177, 0.2046, 0.5956], ["O", 0.897, 0.6231, 0.6774], ["O", 0.7231, 0.0037, 0.7929], ["Zr", 0.0619, 0.8122, 0.6518], ["Zr", 0.8009, 0.1738, 0.8504], ["Sr", 0.5787, 0.9417, 0.3501], ["O", 0.9036, 0.0896, 0.5132], ["O", 0.7045, 0.7997, 0.3232], ["O", 0.9099, 0.363, 0.8931], ["O", 0.1723, 0.0711, 0.4409], ["Sr", 0.0325, 0.5708, 0.5307], ["O", 0.2389, 0.851, 0.393], ["O", 0.5431, 0.5068, 0.4705], ["Sr", 0.7825, 0.3423, 0.3952], ["Sr", 0.521, 0.325, 0.3037], ["Zr", 0.7644, 0.8687, 0.8369], ["Sr", 0.9581, 0.7017, 0.4085], ["O", 0.4387, 0.1763, 0.3898], ["Zr", 0.3738, 0.6347, 0.6768], ["O", 0.5558, 0.3147, 0.5484], ["Sr", 0.0119, 0.4762, 0.6665], ["O", 0.1282, 0.6951, 0.6136], ["O", 0.2666, 0.9861, 0.6376], ["Sr", 0.7163, 0.2095, 0.53], ["O", 0.6192, 0.6752, 0.8208], ["Zr", 0.3854, 0.1523, 0.5888], ["O", 0.0779, 0.782, 0.2276], ["O", 0.3296, 0.0159, 0.5292], ["O", 0.5467, 0.9218, 0.2524], ["O", 0.4572, 0.2826, 0.6532], ["O", 0.2087, 0.3976, 0.8528], ["O", 0.6215, 0.5383, 0.2286], ["Sr", 0.3209, 0.1202, 0.716], ["Sr", 0.5079, 0.6808, 0.2638], ["Sr", 0.0505, 0.1974, 0.4359], ["Sr", 0.3862, 0.0566, 0.874], ["O", 0.3744, 0.2777, 0.8741], ["O", 0.762, 0.2846, 0.6956], ["O", 0.899, 0.8816, 0.7835], ["O", 0.5157, 0.5896, 0.6985], ["Sr", 0.9341, 0.0979, 0.7386], ["O", 0.909, 0.9802, 0.2537], ["O", 0.5251, 0.0961, 0.7408], ["O", 0.1177, 0.8808, 0.7285], ["Sr", 0.8301, 0.6867, 0.2807], ["O", 0.6811, 0.5899, 0.5842], ["O", 0.3188, 0.0233, 0.298], ["Sr", 0.4008, 0.2607, 0.4727], ["Sr", 0.14, 0.0361, 0.2475], ["Sr", 0.0669, 0.9556, 0.5235], ["Zr", 0.7264, 0.9467, 0.4707], ["O", 0.1274, 0.1427, 0.3405], ["O", 0.8021, 0.0528, 0.6585], ["O", 0.5827, 0.9238, 0.5269], ["O", 0.6884, 0.1035, 0.439], ["O", 0.6507, 0.9555, 0.8852], ["Sr", 0.4242, 0.9549, 0.4596], ["Sr", 0.7061, 0.4082, 0.628], ["Sr", 0.3734, 0.8549, 0.5863], ["O", 0.2484, 0.2181, 0.5633], ["O", 0.9702, 0.9029, 0.6153], ["Zr", 0.7188, 0.571, 0.5116], ["Sr", 0.4429, 0.0458, 0.2213], ["Zr", 0.2522, 0.639, 0.4085], ["Zr", 0.2359, 0.0361, 0.3718], ["O", 0.4815, 0.8616, 0.6819], ["O", 0.0524, 0.5451, 0.3822], ["O", 0.8409, 0.7848, 0.8939], ["O", 0.5115, 0.7902, 0.4255], ["O", 0.257, 0.8391, 0.8233], ["O", 0.2514, 0.4564, 0.4197], ["Sr", 0.7158, 0.8287, 0.5956], ["O", 0.7423, 0.5225, 0.3525], ["O", 0.9133, 0.362, 0.5865], ["O", 0.566, 0.1091, 0.6097], ["O", 0.9436, 0.6397, 0.8141], ["O", 0.7951, 0.4401, 0.4799], ["Zr", 0.0786, 0.8422, 0.8027], ["Sr", 0.4555, 0.8589, 0.7765], ["O", 0.3368, 0.6742, 0.3339], ["Zr", 0.9012, 0.9829, 0.3337], ["O", 0.8586, 0.9635, 0.4107], ["Zr", 0.1544, 0.1975, 0.8452], ["Sr", 0.1894, 0.7635, 0.3058], ["O", 0.9425, 0.1017, 0.8598], ["O", 0.2128, 0.4408, 0.6539], ["Sr", 0.7485, 0.6552, 0.7339], ["O", 0.2535, 0.6909, 0.4836], ["O", 0.3603, 0.2256, 0.2145], ["O", 0.6701, 0.252, 0.2375], ["O", 0.0216, 0.8641, 0.3349], ["O", 0.8374, 0.1293, 0.3278], ["O", 0.633, 0.2042, 0.8426], ["O", 0.8811, 0.298, 0.7891], ["O", 0.4404, 0.6739, 0.6005], ["Zr", 0.6327, 0.071, 0.6723], ["Sr", 0.783, 0.0997, 0.2395], ["Sr", 0.7291, 0.5308, 0.86], ["O", 0.1479, 0.003, 0.8565], ["Sr", 0.1033, 0.5332, 0.8188], ["O", 0.4267, 0.4685, 0.313], ["Sr", 0.4218, 0.445, 0.6056], ["H", 0.6938, 0.3387, 0.2203], ["H", 0.4152, 0.3246, 0.2066], ["H", 0.6456, 0.5361, 0.1936], ["H", 0.0593, 0.7421, 0.1941], ["H", 0.9401, 0.849, 0.8999], ["H", 0.3865, 0.3595, 0.8922], ["H", 0.644, 0.9339, 0.9209], ["H", 0.9898, 0.3843, 0.9142]]}, "definitions": "The barrier for holes is the channel's valence edge less the insulator's, and that for electrons is the insulator's conduction edge less the channel's. By our own rule, the glass's valence edge passes over one filled level for every 20 anions, which in oxides usually puts it 0.2 to 0.7 eV under the highest, and with nitrogen can put it further. Its conduction edge passes over up to as many empty levels that are spread over fewer than ten atoms.", "run_times": ["r²SCAN and HSE06 on the channel in our DFT code, 2 runs (3 to 12 atoms): 22 to 28 s each on 16 vCPUs (AMD EPYC, Intel Xeon).", "melt, quench and vibrations of the glass with PET-MAD, 6 runs (99 atoms): 1,698 to 3,676 s each on 4 vCPUs (AMD EPYC).", "r²SCAN relaxation of the glass in our DFT code, 6 runs (99 atoms): 137 to 946 s each on 16 vCPUs (AMD EPYC, Intel Xeon).", "levels of the glass in our DFT code, once with HSE06 and twice with dielectric-dependent PBE0, 6 runs (99 atoms): 280 to 644 s each on 16 vCPUs (AMD EPYC, Intel Xeon).", "melt and quench of the film with PET-MAD, 16 runs (120 atoms): 625 to 4,192 s each on 4 vCPUs (AMD EPYC, Intel Xeon).", "relaxation of the sheet on the film with PET-MAD and D3, 16 runs (156 atoms): 292 to 916 s each on 4 vCPUs (AMD EPYC).", "r²SCAN+rVV10 relaxation of the stack in our DFT code, 15 runs (156 atoms): 89 to 146 s each on 16 vCPUs (AMD EPYC, Intel Xeon).", "r²SCAN+rVV10 relaxation of the stack in our DFT code, with no result as it stopped with an error, 2 runs: 159 to 172 s each on 16 vCPUs (AMD EPYC)."]}